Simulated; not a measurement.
{"formula": "KIO3", "space_group": "R3m", "property": "electric field gradients and quadrupole couplings", "method": {"name": "r²SCAN", "program": "dft", "known_error": "In our tests on 74 crystals, 83 quadrupole couplings of various elements lay typically 10% from the measured ones, and within 25% four times in five, though small ones can be far off."}, "notes": ["The gradients are for atoms at rest. Vzz is the tensor's principal value of largest size. A coupling is the size of eQVzz/h, for the isotope's tabulated quadrupole moment Q (Stone, IAEA, INDC(NDS)-0833, 2021).", "Spin–orbit coupling is left out, which can move the gradients at and beside I. In our tests it moved some heavy elements' by next to nothing, and Bi's in Bi₂Se₃ by over half.", "The remaining notes are on the crystal's structure and ground state.", "The gap in r²SCAN is typically 20 to 30% too narrow, by our tests.", "With spin–orbit coupling a gap in r²SCAN is usually too narrow, so it needn't be nearer the real one than the gap without."], "structure": {"cell": {"a": 6.24, "c": 7.95}, "sites": [["K", "3a", 0, 0, 0], ["I", "3a", 0, 0, 0.5043], ["O", "9b", 0.1484, 0.8516, 0.3963]], "relaxed_in": "r²SCAN", "starting_structure": "a calculated one from the Materials Project"}, "values": {"sites": {"K": {"Vzz_1e21_V_per_m2": 0.25, "asymmetry": 0.0, "isotope": "39K", "quadrupole_coupling_size_MHz": 0.358, "highest_NQR_line_MHz": 0.179}, "I": {"Vzz_1e21_V_per_m2": -52.7, "asymmetry": 0.0, "Vzz_axis": "along c", "isotope": "127I", "quadrupole_coupling_size_MHz": 877, "highest_NQR_line_MHz": 263}, "O": {"Vzz_1e21_V_per_m2": 13.9, "asymmetry": 0.07, "isotope": "17O", "quadrupole_coupling_size_MHz": 8.57, "highest_NQR_line_MHz": 2.57}}}, "ground_state": {"method": "r²SCAN", "program": "dft", "energy_above_hull_meV_per_atom": 8, "magnetic_order": "none"}, "notes_on_the_results": {"notes": ["By Löwdin's projections, I's p orbital along the axis of Vzz holds 1.15 electrons, and the two across it 0.85 each on average. These counts move charge from anions to cations, so they compare only between sites with like neighbours, and to about 0.03 electron. In our tests such counts followed large changes of a gradient, but not always those of about 10%.", "The remaining notes are on the crystal's structure and ground state.", "The crystal lies 8 meV per atom above another structure of this formula, one from the Materials Project in space group P1."]}, "run_times": {"this_property": ["r²SCAN single point with electric field gradients (5 atoms, 500 k-points): 8 s on 4 vCPUs (AMD EPYC).", "r²SCAN single point (5 atoms, 500 k-points): 10 s on 4 vCPUs (AMD EPYC).", "Together these used 72 vCPU-seconds."]}}